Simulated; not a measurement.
{"formula": "Ba3P6O6N8", "space_group": "P-3", "property": "Seebeck coefficient against doping and temperature", "of": {"carriers": "holes"}, "method": {"name": "Boltzmann equation at a constant relaxation time, on r²SCAN's bands with spin–orbit coupling", "program": "The DFT code and BoltzTraP2 26.3.1"}, "notes": ["BoltzTraP2 interpolated the bands from 137 k-points that symmetry leaves distinct, and misses further points near the edges by about 1 meV.", "Each mass is that of one parabolic band with as many holes and the same conductivity or Seebeck coefficient.", "While one sign of carrier conducts, the coefficient depends on how the relaxation time changes with energy, and not on its length. The second set of values has scattering in proportion to the density of states, which in doped crystals missed measurements by more, nearly always falling short, and sometimes had the wrong sign.", "The highest power factor is sought among the dopings of 10¹⁷ to 10²¹ per cm³ that give the coefficient the carriers' own sign, and leave the Fermi level within 0.5 eV of the gap.", "Doping only moves the Fermi level in the static crystal's bands, which is crude at 10²¹ per cm³. Phonon drag and polarons are left out, and whether the crystal can be so doped or so heated isn't calculated.", "The remaining notes are on the crystal's structure and ground state.", "The gap in r²SCAN is typically 20 to 30% too narrow, by our tests."], "caution": "Some of these results are doubtful; see the notes after them.", "values": {"net_doping_per_cm3": [1e+18, 1e+19, 1e+20, 1e+21], "seebeck_coefficient_microvolt_per_K": {"300 K": [602, 404, 206, 41], "600 K": [662, 464, 265, 78], "900 K": [695, 497, 298, 103]}, "seebeck_coefficient_with_scattering_by_density_of_states_microvolt_per_K": {"300 K": [594, 396, 199, 33], "600 K": [651, 453, 254, 63], "900 K": [680, 482, 283, 84]}, "seebeck_coefficient_by_axis_microvolt_per_K": {"a": {"300 K": [602, 404, 207, 41], "600 K": [662, 464, 265, 78], "900 K": [695, 497, 298, 103]}, "c": {"300 K": [508, 310, 110, 64], "600 K": [592, 394, 203, 178], "900 K": [743, 553, 373, 313]}}, "conductivity_over_relaxation_time_1e18_per_ohm_m_s": {"300 K": [0.02, 0.2, 2.0, 18], "600 K": [0.019, 0.19, 1.9, 17], "900 K": [0.018, 0.18, 1.8, 16]}, "conductivity_over_relaxation_time_by_axis_1e18_per_ohm_m_s": {"a": {"300 K": [0.031, 0.31, 3.0, 26], "600 K": [0.029, 0.29, 2.8, 25], "900 K": [0.027, 0.27, 2.6, 23]}, "c": {"300 K": [1.2e-05, 0.00012, 0.00085, 0.0017], "600 K": [5.6e-06, 5.5e-05, 0.00047, 0.0027], "900 K": [4.7e-06, 4.7e-05, 0.00045, 0.0049]}}, "fermi_level_below_the_valence_band_top_eV": {"300 K": [-0.13, -0.07, 0.0, 0.16], "600 K": [-0.3, -0.18, -0.05, 0.15], "900 K": [-0.48, -0.3, -0.11, 0.14]}, "conductivity_mass_in_electron_masses": {"300 K": [1.4, 1.4, 1.4, 1.6], "600 K": [1.5, 1.5, 1.5, 1.7], "900 K": [1.6, 1.6, 1.6, 1.8]}, "seebeck_mass_in_electron_masses": {"300 K": [2.3, 2.3, 2.2, 1.4], "600 K": [1.8, 1.8, 1.8, 1.4], "900 K": [1.6, 1.6, 1.6, 1.2]}, "highest_power_factor_over_relaxation_time_1e10_W_per_m_K2_s": {"300 K": 9.0, "600 K": 16, "900 K": 22}, "doping_at_that_power_factor_per_cm3": {"300 K": 2e+20, "600 K": 3e+20, "900 K": 4e+20}, "seebeck_coefficient_at_that_power_factor_microvolt_per_K": {"300 K": 171, "600 K": 174, "900 K": 180}, "gap_of_these_bands_eV": 5.13}, "structure": {"cell": {"a": 7.419, "c": 6.333}, "sites": [["Ba", "1a", 0, 0, 0], ["Ba", "2d", "1/3", "2/3", 0.1146], ["P", "6g", 0.1763, 0.4002, 0.6027], ["O", "6g", 0.0772, 0.3679, 0.8211], ["N", "2d", "1/3", "2/3", 0.5724], ["N", "6g", 0.0229, 0.3283, 0.4019]], "relaxed_in": "r²SCAN", "starting_structure": "a measured one from the Crystallography Open Database"}, "ground_state": {"method": "r²SCAN", "program": "dft", "energy_above_hull_meV_per_atom": 0, "magnetic_order": "none"}, "notes_on_the_results": {"notes": ["The bands have a gap of 5.13 eV, against a gap of 5.12 eV without spin–orbit coupling.", "Within 0.3 eV of their top, the valence bands have maxima at Γ (one valley).", "The values without an axis are for grains of all orientations side by side. It can conduct under 5% as well along c as it does at best, so the coefficient there is of little use."], "on_the_method": {"known_error": "In our only tests with gaps over 1 eV in r²SCAN, on three oxides and TiCoSb, whose gaps reach 2.2 eV, it fell short of all 14 measured coefficients, typically by a third."}}, "run_times": {"this_property": ["r²SCAN+SOC single point with band energies, 2 runs (23 atoms, 36 k-points): 18 s (bands at 28 k-points) and 73 s (bands at 145 k-points) on 16 vCPUs (AMD EPYC).", "BoltzTraP2, band interpolation and Boltzmann transport (23 atoms, 15 bands, 137 irreducible k-points): 5 s on 4 vCPUs (AMD EPYC).", "BoltzTraP2, band interpolation and search for valleys (23 atoms, 15 bands, 137 irreducible k-points): 2 s on 4 vCPUs (AMD EPYC).", "Together these used 25 vCPU-minutes."]}}